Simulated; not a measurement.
{"material": "amorphous SiO₂/largely crystalline HfO₂ with an oxide layer of 50% B and 50% Ba, at 10.9×10¹⁴ cations/cm²", "family": "thinner and thicker dipole layers between amorphous silica and largely crystalline hafnia", "design": {"dopant": "B", "codopant": "Ba", "share": 50, "cations": 12}, "added_cations_1e14_per_cm2": {"B": 5.44, "Ba": 5.44}, "method": "Learned potentials made this structure. NEP89 quenched the two films, and PET-MAD relaxed them, and then, with every mass set to 25 u, melted the middle of the stack at 5000 K, held it at 3200 K for 4.5 ps, cooled it to 1400 K in 9 ps and then to 100 K, and relaxed it. r²SCAN at 500 eV (PAW, Γ point, dipole correction) then relaxed it for up to 12 steps, towards 0.12 eV/Å. Atoms tagged 0 stayed where the potentials put them, and those tagged 2 moved as one body. The undoped stacks' and crystalline oxides' values were calculated beforehand in the DFT code, with the same PAW files. A threshold shift is the vacuum step of a blank, which is the same stack with a layer of HfO₂, less this stack's. The blank's layer has as many cations as this one. What HSE06 adds to the blank is taken from a blank with eight. No cell was tested for whether bonds still join the silica to the hafnia.", "check_against_measurements": "At this dose the method failed its check. With La, Al and Y, mean shifts from the blank were 0.37 V off, where predicting no shift gives 0.29, though the three came out in the measured order. From the stack with no layer, which wasn't the check's zero, they were 0.20 V off. The measured values were interpolated or scaled from other doses, and the other elements and quantities are unchecked at this one. No measured shift was compared for B. No measured shift was compared for Ba.", "limits": "There is no silicon channel, gate metal or fixed charge, and the layer was put at the interface by hand. The potentials have no explicit long-range electrostatics. PET-MAD's energies favour large dipoles more than r²SCAN's do, so it probably exaggerates differences between layers. The slab's free faces can set its gap. The melt's height is fixed by an assumed volume for each oxide, which the added thickness mostly repeats.", "note": "This is one small glass. Its step scatters from glass to glass by 0.6 to 1.2 V, depending on the layer, so only the mean of many is a prediction. A state's shares are as the DFT code divides it among the atoms, and another division would give other shares.", "zero_of_the_shifts": "The blank only adds HfO₂ to HfO₂, which should shift nothing, yet its vacuum step lies 0.41 ± 0.05 V from that of the stack with no layer, for an unknown cause. So the zero of these shifts is unsure by about that much, and those from the blank were mostly more negative than the measured ones.", "threshold_shift_of_all_cells_V": {"mean": -1.171, "standard_error": 0.091, "cells": 126, "mean_from_the_stack_with_no_layer": -0.758}, "r2SCAN": {"vacuum_step_hafnia_less_silica_eV": -0.206, "slab_gap_eV": 3.696, "highest_filled_state_shares": {"O": 0.94, "Si": 0.0, "Hf": 0.04, "B": 0.0, "Ba": 0.01}, "lowest_empty_state_shares": {"O": 0.61, "Si": 0.31, "Hf": 0.0, "B": 0.01, "Ba": 0.07}, "threshold_shift_V": -1.141, "largest_force_left_eV_per_angstrom": 0.872, "dopants": {"B": {"effective_coordination_number": 2.77, "oxygen_bond_angstrom": 1.355, "share_of_its_oxygens_on_Si": 0.24, "share_of_its_oxygens_on_Hf": 0.35}, "Ba": {"effective_coordination_number": 5.01, "oxygen_bond_angstrom": 2.685, "share_of_its_oxygens_on_Si": 0.19, "share_of_its_oxygens_on_Hf": 0.57}}, "Si_O_Si_bridges": 44, "oxygens_on_one_Si": 8, "O_O_bonds": 0}, "HSE06_on_that_structure": {"vacuum_step_hafnia_less_silica_eV": -0.304, "slab_gap_eV": 4.623}, "structure_from_the_learned_potentials": {"cell_angstrom": [10.5, 10.5, 31.0], "elements": "O Si Si Si O O O Si O O O O O O O Si O O Si Si O O Si O O Si O O Si O Si O Si O Si O O O Si O O O O O Si Si O O O Si O O O O Si O O Si O O O O O Si O Si O Si Si Si O O O O Hf O O O Hf Hf O Hf O Hf Hf O O Hf O O O O Hf O O O O Hf Hf O O O Hf O O Hf O O O O Hf O Hf Hf O O Hf Hf Hf O O O O O O O O O Hf O O Hf Hf Hf Hf O O O O Hf O O O O B O O O B Ba O O Ba O O O B Ba O Ba B Ba B Ba O O O O O O B", "tags": "000101011001010100111011011100010111100000010000100101010111101011000101121212111112222212121112122222221121222112121211212212111121221211222111111111111111111111111111111", "positions_angstrom": [[7.743, 0.365, 5.803], [9.655, 6.299, 8.421], [7.18, 1.645, 6.678], [8.382, 6.581, 11.258], [1.966, 5.513, 6.005], [2.792, 4.096, 9.867], [10.245, 7.582, 7.636], [2.763, 9.439, 10.458], [2.408, 0.465, 10.947], [6.762, 8.245, 5.608], [7.498, 1.3, 8.256], [10.299, 0.603, 11.17], [8.402, 5.485, 7.771], [6.117, 9.566, 12.637], [0.429, 5.288, 8.343], [10.184, 0.26, 12.78], [3.124, 0.401, 7.029], [3.268, 7.054, 7.767], [1.875, 8.549, 12.91], [2.28, 3.789, 11.337], [6.929, 6.228, 10.58], [9.973, 4.476, 6.051], [5.434, 6.09, 11.17], [5.122, 7.161, 12.342], [5.882, 6.712, 7.596], [1.887, 5.619, 13.524], [8.257, 8.114, 11.826], [7.341, 10.196, 10.377], [1.796, 0.036, 7.899], [5.55, 1.588, 6.478], [4.544, 6.226, 8.354], [1.897, 8.359, 11.294], [3.195, 3.532, 8.446], [9.364, 6.648, 9.957], [1.103, 1.689, 15.112], [2.421, 2.606, 15.029], [0.17, 2.535, 16.17], [1.057, 1.199, 8.794], [6.973, 10.341, 8.805], [4.412, 6.795, 5.469], [4.245, 4.676, 7.971], [9.366, 8.758, 5.617], [4.045, 2.17, 8.554], [5.329, 4.53, 11.568], [7.913, 9.271, 6.197], [8.308, 4.665, 6.374], [7.144, 5.593, 5.57], [2.264, 9.379, 8.944], [3.494, 3.087, 12.166], [2.872, 6.86, 6.189], [5.365, 10.351, 8.447], [4.485, 6.458, 9.932], [7.734, 9.245, 7.846], [4.318, 9.192, 10.818], [6.051, 6.814, 5.984], [1.053, 2.749, 11.08], [7.751, 3.126, 6.348], [7.569, 9.566, 11.897], [1.56, 0.238, 15.715], [1.526, 7.194, 13.656], [8.683, 5.405, 12.288], [1.903, 3.441, 7.434], [0.135, 1.478, 13.751], [0.908, 4.65, 6.91], [1.736, 5.147, 11.974], [4.746, 8.744, 12.336], [0.64, 10.018, 6.928], [0.274, 8.526, 6.437], [4.538, 0.976, 7.596], [1.092, 1.269, 10.439], [1.712, 7.989, 5.799], [8.554, 0.014, 12.813], [6.826, 7.492, 17.834], [2.147, 5.736, 23.71], [9.829, 2.215, 21.417], [10.12, 2.24, 23.503], [5.882, 8.64, 19.661], [2.148, 9.236, 23.713], [5.076, 2.165, 21.138], [5.03, 5.843, 21.449], [8.722, 5.776, 19.453], [1.874, 3.877, 20.193], [2.024, 0.267, 18.038], [3.613, 9.235, 25.11], [6.278, 0.492, 24.008], [7.393, 2.243, 23.711], [4.865, 5.741, 23.526], [6.278, 7.49, 24.009], [8.711, 3.781, 20.938], [4.908, 0.489, 25.483], [5.553, 4.271, 18.063], [7.724, 3.992, 25.527], [9.948, 9.266, 21.42], [5.863, 3.973, 21.777], [0.719, 3.946, 21.86], [7.39, 9.241, 23.713], [0.875, 4.801, 14.426], [3.613, 2.234, 25.11], [8.87, 2.24, 25.091], [10.162, 7.49, 25.458], [7.722, 0.493, 25.526], [10.118, 5.739, 23.503], [3.612, 5.735, 25.108], [4.865, 9.24, 23.527], [0.866, 7.579, 21.92], [1.97, 0.559, 20.047], [2.465, 7.484, 25.527], [8.952, 0.49, 20.897], [2.465, 3.985, 25.526], [4.908, 7.486, 25.484], [1.033, 0.485, 23.991], [7.893, 7.457, 15.225], [2.121, 7.64, 20.26], [1.033, 3.985, 23.988], [4.665, 1.172, 19.298], [2.465, 0.484, 25.531], [7.338, 4.346, 19.087], [8.87, 5.739, 25.091], [3.95, 5.295, 18.198], [3.268, 9.59, 20.463], [10.164, 3.987, 25.459], [8.91, 7.652, 21.167], [10.161, 0.49, 25.459], [4.908, 3.988, 25.484], [6.146, 7.478, 21.987], [4.866, 2.242, 23.527], [5.797, 0.444, 21.843], [8.219, 3.742, 17.54], [4.997, 9.069, 21.397], [3.649, 4.863, 20.284], [2.148, 2.234, 23.712], [9.751, 5.802, 21.128], [1.032, 7.486, 23.988], [8.869, 9.239, 25.091], [1.362, 4.246, 16.345], [7.392, 5.74, 23.712], [3.03, 2.239, 20.874], [0.984, 5.84, 20.007], [7.723, 7.49, 25.525], [6.278, 3.991, 24.009], [10.118, 9.24, 23.503], [3.664, 7.354, 21.503], [0.901, 0.502, 21.852], [0.58, 2.229, 19.772], [6.794, 8.077, 15.336], [3.426, 9.054, 13.272], [5.724, 8.741, 15.356], [0.643, 9.547, 13.213], [1.119, 10.444, 17.03], [4.483, 9.397, 17.56], [3.223, 7.185, 18.589], [10.398, 9.954, 17.214], [7.836, 3.206, 11.313], [5.34, 4.513, 14.994], [2.337, 4.001, 18.198], [5.958, 6.22, 19.657], [6.306, 7.462, 19.046], [8.88, 1.364, 17.962], [6.614, 2.331, 19.599], [4.961, 2.045, 15.124], [4.138, 5.068, 15.011], [8.584, 4.953, 15.187], [4.853, 3.344, 12.163], [9.437, 7.569, 17.748], [0.038, 5.508, 16.821], [3.353, 5.233, 16.195], [0.757, 9.188, 19.859], [3.465, 5.435, 13.856], [6.201, 1.146, 17.453], [5.769, 2.477, 12.599], [5.826, 1.562, 18.672]]}, "structure_after_r2SCAN": {"cell_angstrom": [10.5, 10.5, 31.0], "elements": "O Si Si Si O O O Si O O O O O O O Si O O Si Si O O Si O O Si O O Si O Si O Si O Si O O O Si O O O O O Si Si O O O Si O O O O Si O O Si O O O O O Si O Si O Si Si Si O O O O Hf O O O Hf Hf O Hf O Hf Hf O O Hf O O O O Hf O O O O Hf Hf O O O Hf O O Hf O O O O Hf O Hf Hf O O Hf Hf Hf O O O O O O O O O Hf O O Hf Hf Hf Hf O O O O Hf O O O O B O O O B Ba O O Ba O O O B Ba O Ba B Ba B Ba O O O O O O B", "tags": "000101011001010100111011011100010111100000010000100101010111101011000101121212111112222212121112122222221121222112121211212212111121221211222111111111111111111111111111111", "positions_angstrom": [[7.743, 0.365, 5.803], [9.655, 6.299, 8.421], [7.18, 1.645, 6.678], [8.322, 6.583, 11.21], [1.966, 5.513, 6.005], [2.814, 4.012, 9.921], [10.245, 7.582, 7.636], [2.663, 9.38, 10.475], [2.346, 0.402, 10.98], [6.762, 8.245, 5.608], [7.498, 1.3, 8.256], [10.208, 0.61, 11.124], [8.402, 5.485, 7.771], [5.973, 9.416, 12.649], [0.429, 5.288, 8.343], [10.012, 0.235, 12.718], [3.124, 0.401, 7.029], [3.268, 7.054, 7.767], [1.63, 8.471, 12.837], [2.302, 3.758, 11.415], [6.858, 6.342, 10.536], [9.973, 4.476, 6.051], [5.414, 6.036, 11.165], [5.004, 7.019, 12.391], [5.882, 6.712, 7.596], [1.361, 5.595, 13.545], [8.215, 8.094, 11.831], [7.225, 10.121, 10.38], [1.796, 0.036, 7.899], [5.55, 1.588, 6.478], [4.544, 6.226, 8.354], [1.679, 8.338, 11.22], [3.195, 3.532, 8.446], [9.338, 6.673, 9.94], [0.245, 1.651, 15.28], [1.577, 2.515, 15.485], [-0.929, 2.538, 16.028], [1.057, 1.199, 8.794], [6.973, 10.341, 8.805], [4.412, 6.795, 5.469], [4.245, 4.676, 7.971], [9.366, 8.758, 5.617], [4.045, 2.17, 8.554], [5.396, 4.502, 11.632], [7.913, 9.271, 6.197], [8.308, 4.665, 6.374], [7.144, 5.593, 5.57], [2.264, 9.379, 8.944], [3.513, 3.218, 12.373], [2.872, 6.86, 6.189], [5.365, 10.351, 8.447], [4.44, 6.388, 9.937], [7.734, 9.245, 7.846], [4.191, 9.049, 10.849], [6.051, 6.814, 5.984], [1.106, 2.674, 11.167], [7.751, 3.126, 6.348], [7.419, 9.478, 11.888], [0.384, 0.15, 15.882], [0.986, 7.175, 13.483], [8.606, 5.441, 12.263], [1.903, 3.441, 7.434], [-0.287, 1.52, 13.678], [0.908, 4.65, 6.91], [1.591, 5.054, 12.022], [4.586, 8.589, 12.367], [0.64, 10.018, 6.928], [0.274, 8.526, 6.437], [4.538, 0.976, 7.596], [1.061, 1.238, 10.451], [1.712, 7.989, 5.799], [8.394, -0.035, 12.756], [5.432, 7.166, 17.971], [0.682, 5.396, 23.879], [8.418, 1.901, 21.581], [8.656, 1.901, 23.672], [4.439, 8.259, 19.811], [0.683, 8.897, 23.882], [3.669, 1.829, 21.338], [3.593, 5.527, 21.642], [7.268, 5.455, 19.596], [0.432, 3.596, 20.274], [0.75, -0.004, 18.213], [2.149, 8.895, 25.279], [4.813, 0.152, 24.178], [5.928, 1.904, 23.88], [3.401, 5.402, 23.695], [4.813, 7.15, 24.178], [7.32, 3.495, 21.114], [3.444, 0.149, 25.652], [4.035, 3.712, 18.352], [6.259, 3.652, 25.696], [8.519, 8.952, 21.589], [4.418, 3.656, 21.953], [-0.666, 3.608, 21.996], [5.926, 8.902, 23.883], [0.268, 4.788, 14.359], [2.149, 1.895, 25.28], [7.406, 1.9, 25.26], [8.698, 7.151, 25.627], [6.258, 0.153, 25.695], [8.654, 5.4, 23.672], [2.148, 5.396, 25.277], [3.4, 8.901, 23.696], [-0.588, 7.246, 22.084], [0.547, 0.242, 20.224], [1.001, 7.145, 25.696], [7.548, 0.178, 21.07], [1.001, 3.646, 25.695], [3.444, 7.147, 25.653], [-0.431, 0.146, 24.16], [6.948, 7.68, 15.531], [0.714, 7.347, 20.456], [-0.431, 3.645, 24.158], [3.484, 0.705, 19.552], [1.0, 0.145, 25.7], [5.893, 4.012, 19.285], [7.406, 5.399, 25.26], [2.634, 5.066, 18.465], [1.833, 9.297, 20.7], [8.699, 3.647, 25.628], [7.48, 7.356, 21.269], [8.696, 0.15, 25.628], [3.444, 3.649, 25.654], [4.727, 7.133, 22.137], [3.402, 1.902, 23.697], [4.379, 0.105, 22.056], [6.685, 3.474, 17.642], [3.587, 8.752, 21.555], [2.166, 4.602, 20.505], [0.684, 1.894, 23.882], [8.317, 5.497, 21.284], [-0.432, 7.147, 24.158], [7.405, 8.9, 25.26], [0.197, 4.29, 16.337], [5.928, 5.401, 23.881], [1.652, 1.929, 20.907], [-0.479, 5.55, 20.143], [6.259, 7.15, 25.694], [4.813, 3.651, 24.178], [8.654, 8.9, 23.672], [2.246, 7.056, 21.708], [-0.528, 0.199, 22.019], [-0.84, 1.916, 19.895], [5.89, 8.362, 15.589], [3.208, 8.806, 13.245], [4.862, 9.073, 15.59], [0.585, 9.654, 13.194], [-0.106, 10.246, 17.146], [3.233, 9.176, 17.671], [1.834, 6.942, 18.822], [9.176, 9.729, 17.263], [8.147, 3.08, 12.286], [4.5, 4.948, 15.734], [0.933, 3.916, 18.294], [4.473, 5.838, 19.734], [4.884, 7.111, 19.17], [7.746, 1.2, 17.969], [5.338, 2.009, 19.922], [4.166, 2.399, 15.969], [3.245, 5.285, 15.461], [6.983, 5.041, 15.491], [4.856, 3.561, 12.558], [8.178, 7.38, 18.034], [-1.235, 5.45, 16.732], [2.212, 5.262, 16.439], [-0.668, 8.882, 20.011], [2.854, 5.565, 14.175], [5.137, 0.738, 17.828], [5.712, 3.018, 13.459], [4.676, 1.134, 19.024]]}, "run_times": ["melt and quench of 2 cells with the learned potential PET-MAD, 64 runs (171 atoms): 2,115 to 7,243 s each on 4 vCPUs (AMD EPYC, Intel Xeon).", "r²SCAN relaxation, 126 runs (171 atoms): 145 to 894 s each on 16 vCPUs (AMD EPYC, Intel Xeon).", "HSE06 single point, 4 runs (171 atoms): 556 to 896 s each on 16 vCPUs (AMD EPYC, Intel Xeon)."]}